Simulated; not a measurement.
{"series": "added X (5.1 per nm², or 1/2 for each (1×1) cell of the unreconstructed face), on bare Mo(100)", "what_changes": "the halogen X", "about": "These values are gathered from the members' own records, and the series may have further members that aren't given here. A pair of members is compared in the methods that have both. The methods disagree on it if two put it in opposite orders, each by more than any stated margin, and it's otherwise too close to tell if one is within that margin. Signs are counted likewise. A percentage is null where the mean size is within the margin. Agreement between methods doesn't show that they're right.", "quantities": [{"quantity": "the mean energy of 1/2 X₂(g) → X(surface), in eV", "methods_and_checks": ["r²SCAN+rVV10, on the lowest structures that a search on learned potentials and DFT's relaxations found. A mean or a change counts from the starting surface. RPBE and rev-vdW-DF2 are single points on the r²SCAN+rVV10 structures and lattice, and of those only rev-vdW-DF2 has dispersion. The cell keeps the untreated lattice, so a modified layer can be strained. Energies have no zero-point, thermal or spin–orbit terms, and none is a barrier. Against measurements, r²SCAN+rVV10 overbound atoms on metals by a mean 12% of their bonds (28% for halogens), where RPBE erred by 5%, and its shifts of levels were off by 38%. Both missed our marks."], "members": [{"member": "F", "note": "The added atoms lie on the surface, and break none of its back bonds. Its own record lists a doubt.", "r²SCAN+rVV10": -4.59, "RPBE": -4.0, "rev-vdW-DF2": -4.34}, {"member": "Cl", "note": "The added atoms lie on the surface, and break none of its back bonds. These changes count from a shifted, turned or mirrored copy of the starting surface, which is nearer to this structure. Its own record lists a doubt.", "r²SCAN+rVV10": -3.47, "RPBE": -2.84, "rev-vdW-DF2": -3.16}, {"member": "Br", "note": "The added atoms lie on the surface, and break none of its back bonds. Its own record lists a doubt.", "r²SCAN+rVV10": -3.25, "RPBE": -2.49, "rev-vdW-DF2": -2.96}], "agreement": {"margin": 0.03, "all methods": {"on_each_member's_sign": {"agree": 3, "disagree": 0}, "on_each_pair's_order": {"agree": 3, "disagree": 0}}, "RPBE against r²SCAN+rVV10": {"on_each_member's_sign": {"agree": 3, "disagree": 0}, "on_each_pair's_order": {"agree": 3, "disagree": 0}, "mean_difference": 0.66, "mean_absolute_difference_as_percent_of_the_mean_size": 17.5, "mean_absolute_difference_in_changes_between_members_as_percent_of_their_mean_size": 12.7}, "rev-vdW-DF2 against r²SCAN+rVV10": {"on_each_member's_sign": {"agree": 3, "disagree": 0}, "on_each_pair's_order": {"agree": 3, "disagree": 0}, "mean_difference": 0.283, "mean_absolute_difference_as_percent_of_the_mean_size": 7.5, "mean_absolute_difference_in_changes_between_members_as_percent_of_their_mean_size": 4.5}}}, {"quantity": "the change of the work function, in eV", "methods_and_checks": ["r²SCAN+rVV10, on the lowest structures that a search on learned potentials and DFT's relaxations found. A mean or a change counts from the starting surface. RPBE and rev-vdW-DF2 are single points on the r²SCAN+rVV10 structures and lattice, and of those only rev-vdW-DF2 has dispersion. The cell keeps the untreated lattice, so a modified layer can be strained. Energies have no zero-point, thermal or spin–orbit terms, and none is a barrier. Against measurements, r²SCAN+rVV10 overbound atoms on metals by a mean 12% of their bonds (28% for halogens), where RPBE erred by 5%, and its shifts of levels were off by 38%. Both missed our marks."], "members": [{"member": "F", "note": "Its own record lists a doubt.", "r²SCAN+rVV10": 0.54, "RPBE": 0.56, "rev-vdW-DF2": 0.55}, {"member": "Cl", "note": "Its own record lists a doubt.", "r²SCAN+rVV10": 0.85, "RPBE": 0.9, "rev-vdW-DF2": 0.76}, {"member": "Br", "note": "Its own record lists a doubt.", "r²SCAN+rVV10": 0.2, "RPBE": 0.25, "rev-vdW-DF2": 0.11}], "agreement": {"margin": 0.03, "all methods": {"on_each_member's_sign": {"agree": 3, "disagree": 0}, "on_each_pair's_order": {"agree": 3, "disagree": 0}}, "RPBE against r²SCAN+rVV10": {"on_each_member's_sign": {"agree": 3, "disagree": 0}, "on_each_pair's_order": {"agree": 3, "disagree": 0}, "mean_difference": 0.04, "mean_absolute_difference_as_percent_of_the_mean_size": 7.5, "mean_absolute_difference_in_changes_between_members_as_percent_of_their_mean_size": 4.6}, "rev-vdW-DF2 against r²SCAN+rVV10": {"on_each_member's_sign": {"agree": 3, "disagree": 0}, "on_each_pair's_order": {"agree": 3, "disagree": 0}, "mean_difference": -0.0567, "mean_absolute_difference_as_percent_of_the_mean_size": 11.9, "mean_absolute_difference_in_changes_between_members_as_percent_of_their_mean_size": 15.4}}}, {"quantity": "the energy to take off Mo(g), in eV", "methods_and_checks": ["r²SCAN+rVV10. Each value is one local removal from the lowest structure that a search found, with ligands from within 5 Å. What stays behind was only relaxed, so a value is an upper bound, and can jump by several eV between members with the atom that was within reach and how well its hole heals. All the methods share those structures, so their agreement doesn't make such a jump a trend in etching. None has been checked against a measurement. RPBE and rev-vdW-DF2 are single points on the r²SCAN+rVV10 structures and lattice, and of those only rev-vdW-DF2 has dispersion. The cell keeps the untreated lattice, so a modified layer can be strained. Energies have no zero-point, thermal or spin–orbit terms, and none is a barrier."], "members": [{"member": "F", "note": "Bonds cut: 4 Mo–Mo and 1 Mo–F. With the rest in its lowest known form it would be 6.14 eV in r²SCAN+rVV10, by a run with a doubt. Its own record lists a doubt.", "r²SCAN+rVV10": 6.26, "RPBE": 5.62, "rev-vdW-DF2": 7.0}, {"member": "Cl", "note": "Bonds cut: 6 Mo–Mo and 1 Mo–Cl. With the rest in its lowest known form it would be 6.76 eV in r²SCAN+rVV10, by a run with a doubt. Its own record lists a doubt.", "r²SCAN+rVV10": 7.0, "RPBE": 6.49, "rev-vdW-DF2": 7.51}, {"member": "Br", "note": "Bonds cut: 6 Mo–Mo and 2 Mo–Br. With the rest in its lowest known form it would be 6.40 eV in r²SCAN+rVV10, by a run with a doubt. Its own record lists a doubt.", "r²SCAN+rVV10": 6.54, "RPBE": 6.19, "rev-vdW-DF2": 7.26}], "agreement": {"margin": 0.03, "all methods": {"on_each_member's_sign": {"agree": 3, "disagree": 0}, "on_each_pair's_order": {"agree": 3, "disagree": 0}}, "RPBE against r²SCAN+rVV10": {"on_each_member's_sign": {"agree": 3, "disagree": 0}, "on_each_pair's_order": {"agree": 3, "disagree": 0}, "mean_difference": -0.5, "mean_absolute_difference_as_percent_of_the_mean_size": 7.6, "mean_absolute_difference_in_changes_between_members_as_percent_of_their_mean_size": 39.2}, "rev-vdW-DF2 against r²SCAN+rVV10": {"on_each_member's_sign": {"agree": 3, "disagree": 0}, "on_each_pair's_order": {"agree": 3, "disagree": 0}, "mean_difference": 0.657, "mean_absolute_difference_as_percent_of_the_mean_size": 9.9, "mean_absolute_difference_in_changes_between_members_as_percent_of_their_mean_size": 31.1}}}, {"quantity": "the energy to take off MoX₄(g), in eV", "methods_and_checks": ["r²SCAN+rVV10. Each value is one local removal from the lowest structure that a search found, with ligands from within 5 Å. What stays behind was only relaxed, so a value is an upper bound, and can jump by several eV between members with the atom that was within reach and how well its hole heals. All the methods share those structures, so their agreement doesn't make such a jump a trend in etching. None has been checked against a measurement. RPBE and rev-vdW-DF2 are single points on the r²SCAN+rVV10 structures and lattice, and of those only rev-vdW-DF2 has dispersion. The cell keeps the untreated lattice, so a modified layer can be strained. Energies have no zero-point, thermal or spin–orbit terms, and none is a barrier."], "members": [{"member": "F", "note": "Bonds cut: 7 Mo–F and 4 Mo–Mo. It had 1 of its 4 ligands, and took 3 from other atoms. Its own record lists a doubt.", "r²SCAN+rVV10": 7.56, "RPBE": 5.53, "rev-vdW-DF2": 7.25}, {"member": "Br", "note": "Bonds cut: 6 Mo–Mo and 14 Mo–Br. It had 2 of its 4 ligands, and took 2 from other atoms. Its own record lists a doubt.", "r²SCAN+rVV10": 10.1, "RPBE": 7.33, "rev-vdW-DF2": 9.6}], "agreement": {"margin": 0.03, "all methods": {"on_each_member's_sign": {"agree": 2, "disagree": 0}, "on_each_pair's_order": {"agree": 1, "disagree": 0}}, "RPBE against r²SCAN+rVV10": {"on_each_member's_sign": {"agree": 2, "disagree": 0}, "on_each_pair's_order": {"agree": 1, "disagree": 0}, "mean_difference": -2.4, "mean_absolute_difference_as_percent_of_the_mean_size": 27.2, "mean_absolute_difference_in_changes_between_members_as_percent_of_their_mean_size": 29.1}, "rev-vdW-DF2 against r²SCAN+rVV10": {"on_each_member's_sign": {"agree": 2, "disagree": 0}, "on_each_pair's_order": {"agree": 1, "disagree": 0}, "mean_difference": -0.405, "mean_absolute_difference_as_percent_of_the_mean_size": 4.6, "mean_absolute_difference_in_changes_between_members_as_percent_of_their_mean_size": 7.5}}}]}